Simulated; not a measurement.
{"formula": "PdPt2Sn4", "space_group": "R-3m", "property": "phonon-limited electrical resistivity", "method": {"name": "Harmonic phonons and their coupling to the electrons by linear response in r²SCAN, without spin–orbit coupling, and then the Boltzmann equation, whose result our own script scales to the converged plasma energy", "program": "dft", "known_error": "In our tests it gave 0.35 to 1.6 times the measured resistivities of 37 compounds, and typically 0.85 times."}, "notes": ["Pd and Pt are ordered here on sites with like surroundings, over which a real sample may mix them at random. The resistivity is the ordered model's. Scattering by disorder is left out, and can far outweigh the phonons', so the disordered alloy's may be many times higher.", "The mesh of phonons stands for a supercell 14 Å wide. The electrons' smearing of 0.4 eV, with which the phonons were calculated, can hide a weak charge-density wave. For the sums over the Fermi surface, the phonons and their coupling were interpolated onto a much denser mesh.", "The resistivity that is given without an axis is the inverse of the conductivity's mean over directions, the mean free path is a mean too, and the plasma energy a root mean square.", "The wire is a square one along the best of three directions at right angles, whose walls scatter every electron diffusely. Wires in other directions may differ: in our two tests on cubic metals, they gave up to 7% more in NiAl, and about twice as much in ReO₃.", "Spin–orbit coupling is left out, which may matter with Pt.", "In our tests on 20 superconductors, λ in r²SCAN was typically 1.5 times the value inferred from experiment."], "values": {"resistivity_300K_microohm_cm": 12, "resistivity_by_axis_300K_microohm_cm": {"a": 9.1, "c": 25}, "resistivity_rise_300K_percent_per_K": 0.34, "resistivity_77K_microohm_cm": 2.4, "resistivity_of_8nm_wire_along_best_of_three_axes_300K_microohm_cm": 21, "current_weighted_mean_free_path_300K_nm": 12, "drude_lifetime_300K_fs": 11, "electronic_thermal_conductivity_by_wiedemann_franz_300K_W_per_m_K": 63, "plasma_energy_eV": 6.2, "plasma_energy_by_axis_eV": {"a": 6.9, "c": 4.4}, "root_mean_square_fermi_speed_1e6_m_per_s": 1.01, "states_of_both_spins_at_fermi_level_per_eV_per_atom": 0.31, "electron_phonon_coupling_lambda": 0.4, "transport_electron_phonon_coupling": 0.39, "phonon_energy_below_which_half_of_the_transport_coupling_lies_meV": 8.6, "phonon_energy_below_which_half_of_the_resistivity_at_77K_lies_meV": 8.1}, "structure": {"cell": {"a": 4.296, "c": 27.89}, "sites": [["Pd", "3a", 0, 0, 0], ["Pt", "6c", 0, 0, 0.0984], ["Sn", "6c", 0, 0, 0.2001], ["Sn", "6c", 0, 0, 0.3808]], "relaxed_in": "r²SCAN", "starting_structure": "a calculated one from the Alexandria database"}, "ground_state": {"method": "r²SCAN", "program": "dft", "energy_above_hull_meV_per_atom": 7, "magnetic_order": "none"}, "notes_on_the_results": {"notes": ["In μΩ cm, the resistivity is 1207 times the transport coupling, λ_tr, over the square of the plasma energy in eV, times 0.98 for how fully 300 K excites the phonons, and times 0.97 for the rest: the current favours the states that scatter least, and the bands change within kT of the Fermi level. The rise with temperature and the value at 77 K are by Ziman's formula, which at 77 K lay 10 to 80% above the full Boltzmann equation in our tests.", "The mean free path isn't scaled to the converged plasma energy, and its convergence with the mesh for the Fermi surface wasn't checked. With an eighth of the points on the mesh for the Fermi surface, the resistivity comes out within 1%, and changes by up to 2% along single directions, and the wire's differs by under 1%. The full mesh's density of states is within 3% of the converged one. The phonons' own mesh wasn't refined. At q = (0, 0, 1.5) and q = (0.5, 0, 0.5) in the reciprocal axes of the cell that is given, where a distortion would double the primitive cell, the phonons are merely interpolated, so an instability there could be missed."]}, "run_times": {"this_property": ["r²SCAN single point, 2 runs (7 atoms): 4 s (81 k-points) and 17 s (722 k-points) on 4 vCPUs (Intel Xeon).", "r²SCAN relaxation, 2 runs (7 atoms, 4 steps): 8 s (338 k-points) and 8 s (722 k-points) on 16 vCPUs (Intel Xeon).", "r²SCAN DFPT electron–phonon coupling with its ground state, Boltzmann resistivity and Eliashberg equations (7 atoms, 128 k-points, 16-point q-mesh, 3,456-point fine k- and q-mesh): 12 min on 60 vCPUs (Intel Xeon).", "Together these used 12 vCPU-hours."]}}